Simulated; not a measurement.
{"formula": "Ba2HOBr", "space_group": "Cmme", "property": "spin–orbit splittings at the band edges", "method": {"name": "r²SCAN with spin–orbit coupling", "program": "dft", "known_error": "In our tests on 11 semiconductors with no atom heavier than tellurium, r²SCAN's split-off energies were typically 5% under the measured ones (in Carrier and Wei, arXiv:cond-mat/0403409), while its gaps are usually too narrow, and its spin splittings have had only one test against measurement (Sakano et al., arXiv:1205.3005)."}, "notes": ["The bands, and so the gap, were made self-consistent with spin–orbit coupling, with no atom moved.", "The crystal has an inversion, which with time reversal keeps every level twofold, so no band's spins are split.", "Coordinates of k are in the reciprocal axes of the conventional cell.", "The remaining notes are on the crystal's structure and ground state.", "The gap in r²SCAN+rVV10 is typically 20 to 30% too narrow, by our tests."], "values": {"r²SCAN_gap_without_the_coupling_eV": 3.77, "r²SCAN_gap_with_the_coupling_eV": 3.76, "valence_top_at": "near k = (0.44, 0, 0.49)", "conduction_bottom_at": "near k = (0, 1, 0.1)", "valence_spin_splitting_meV": 0, "valence_spin_splitting_coefficient_α_eV_Å": 0, "conduction_spin_splitting_meV": 0, "conduction_spin_splitting_coefficient_α_eV_Å": 0}, "structure": {"cell": {"a": 6.175, "b": 13.718, "c": 6.072}, "sites": [["Ba", "8m", 0, 0.0977, 0.2257], ["O", "4a", 0.25, 0, 0], ["H", "4b", 0.25, 0, 0.5], ["Br", "4g", 0, 0.25, 0.7488]], "relaxed_in": "r²SCAN+rVV10", "starting_structure": "a calculated one, made by putting other elements into a structure from the Materials Project or the Crystallography Open Database and relaxing it with the learned potential PET-OMat"}, "ground_state": {"method": "r²SCAN+rVV10", "program": "dft", "energy_above_hull_meV_per_atom": 0, "magnetic_order": "none"}, "notes_on_the_results": {"notes": ["Without the coupling, neither edge is a threefold level that lies clear of the other bands, so no split-off energy is given."]}, "run_times": {"this_property": ["r²SCAN single point, 2 runs (10 atoms): 7 s (36 k-points) and 10 s (144 k-points) on 4 vCPUs (Intel Xeon).", "r²SCAN single point with band energies, 3 runs (10 atoms, 36 k-points): from 7 s (bands at 14 k-points) to 13 s (bands at 63 k-points) on 4 vCPUs (Intel Xeon), summing to 27 s.", "r²SCAN+SOC single point with band energies (10 atoms, 36 k-points, with a search for the band edges over many further k-points): 25 s on 16 vCPUs (Intel Xeon).", "Together these used 9.6 vCPU-minutes."]}}